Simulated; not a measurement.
{"formula": "BaSc2S3", "space_group": "P-3m1", "property": "band gap", "method": {"name": "HSE06, without phonons or spin–orbit coupling", "program": "dft", "known_error": "In our tests HSE06 closed several narrow gaps, of up to 0.3 eV, and an optical one of 0.75 eV. A zero can also be false where the real crystal has a lower symmetry."}, "notes": ["The calculation keeps the crystal's symmetry, so it could miss a gap that needs orbitals or charges to order, or atoms to pair."], "values": {"band_gap_eV": 0.0}, "structure": {"cell": {"a": 3.848, "c": 10.057}, "sites": [["Ba", "1a", 0, 0, 0], ["Sc", "2d", "1/3", "2/3", 0.3539], ["S", "1b", 0, 0, 0.5], ["S", "2d", "1/3", "2/3", 0.7848]], "relaxed_in": "r²SCAN", "starting_structure": "a calculated one from the Open Quantum Materials Database"}, "ground_state": {"method": "r²SCAN", "program": "dft", "energy_above_hull_meV_per_atom": 89, "band_gap_eV": 0.0, "magnetic_order": "none"}, "run_times": {"this_property": ["HSE06 single point with band energies (6 atoms, 144 k-points, bands at 7 k-points): 10 s on 16 vCPUs (AMD EPYC)."]}}